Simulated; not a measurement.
{"molecule": "HfCp(NH2)3", "what": "How triamido(cyclopentadienyl)hafnium ionises, takes up an electron and breaks into ions, in the gas", "formula": "C5H11HfN3", "ligands": {"Cp": "cyclopentadienyl", "NH2": "amido"}, "about": "Each species is calculated as one molecule in vacuum, in its lowest form found. Molecules are chosen to fill series, and some have never been made.", "series": ["The ions of MCp(NH2)3, in the gas", "The ions of Hf(NH2)3X, in the gas", "The ions of HfCpX3, in the gas", "The ions of HfCp₄₋ₙ(NH2)ₙ, in the gas", "The ions of HfCp(NH2)ₙ, in the gas", "Ions by the loss of Cp from MCp(NH2)3, in the gas", "Ions by the loss of X from Hf(NH2)3X, in the gas", "Ions by the loss of Cp from HfCpX3, in the gas", "Ions by the loss of Cp from HfCp(NH2)ₙ, in the gas", "Ions by the loss of NH2 from MCp(NH2)3, in the gas", "Ions by the loss of NH2 from Hf(NH2)3X, in the gas", "Ions by the loss of X from HfCpX3, in the gas", "Ions by the loss of NH2 from HfCp₄₋ₙ(NH2)ₙ, in the gas", "Ions by the loss of NH2 from HfCp(NH2)ₙ, in the gas"], "method": {"program": "PySCF 2.15.1, with density fitting. Our own code converges most of its orbitals, by direct minimisation, moves the atoms, and does some of its sums in a faster order.", "structures": "Relaxed in ωB97X-D3(BJ) and def2-TZVP (def2-SVP on C and H past 12 atoms), with core potentials beyond Kr, and with diffuse s and p functions for an anion. Differences of its forces gave the harmonic vibrations. Hirshfeld's charges and spins rest on spherical, spin-restricted Hartree–Fock atoms in their ground configurations, with fractional fillings.", "search": "A neutral's shapes, conformers and spins were searched with the learned potential OrbMol-v2, and then with DFT. Each ion was relaxed in its likely spins, first in def2-SVP, from the neutral's structure, from forms that the potential proposed and, with up to 8 atoms, from stretched and bent ones. It's the lowest form that any start reached, even if its bonds changed. Other isomers weren't searched for, and may lie lower.", "energies": "Differences of single points on those structures, with all electrons and scalar relativity (X2C), in x2c-TZVPPall with diffuse s, p and d functions (on H, x2c-TZVPall with a diffuse s). Each electronic state is the lowest found in ωB97X-D3(BJ), and the other methods start from it. Open shells are unrestricted, and so is a singlet where that was found to lower it. The main method is ωB97M-V, whose VV10 term is added after convergence, and B2GP-PLYP is a double hybrid. Each species has the spin that is lowest in ωB97M-V, unless all three other functionals put another lower. PBE0, and r²SCAN more so, tend to spread a hole or an extra electron too widely, which makes such ions too stable. An anion counts only if it holds its electron, in ωB97M-V and at its own structure, since the energy of one that doesn't depends on the basis.", "shared_terms": "Every method's value includes the same spin–orbit shift, from two-component X2C with Boettger's screening, in a split-valence basis, with 30% exact and 70% non-collinear Slater exchange, whose spin part is scaled where a transition metal's spin would otherwise change. In tests that scaling itself lowered a state by up to 0.14 eV (2% of an ionisation energy), and which states had it isn't recorded. The shift can also miss much of a degenerate level's lowering, which matters most in small radicals of heavy metals. Adiabatic values and thresholds are for 0 K, with the same unscaled zero-point energies. Vertical ones have none. An affinity is positive where the anion lies below the neutral.", "neutrals_whose_search_was_refined_in_PBE0-D3(BJ)_in_dft": ["HfCp(NH2)3", "Hf(NH2)3", "Cp", "HfCp(NH2)2", "NH2"]}, "checks_against_measurements": ["On 24 measured vertical ionisation energies of transition metals' compounds (d⁰ and d¹⁰ halides and oxides, metallocenes and two carbonyls), ωB97M-V is off by a mean of 0.22 eV (2.3%), which passes the limit of 5% that was set beforehand, as do its trends. It had no case like this one, so this counts as unchecked.", "On 23 measured adiabatic ionisation energies of transition metals' compounds (small oxides, carbonyls, Cp compounds and three monofluorides), ωB97M-V is off by a mean of 0.22 eV (2.9%), which passes the limit of 5% that was set beforehand, as do its trends. It had no case like this one, so this counts as unchecked.", "On 36 measured adiabatic electron affinities of transition metals' compounds (mostly oxides and carbonyls, with only two halides), ωB97M-V is off by a mean of 0.20 eV (9.8%), which passes the limit of 12% that was set beforehand, as do its trends. It had no case like this one, so this counts as unchecked.", "On 14 measured vertical detachment energies (two thirds of them of metal halides' closed-shell anions), ωB97M-V is off by a mean of 0.13 eV (2.7%), but that is too few to judge. It gave no value for 1 more. Its mean signed error is -2.0%, and its largest is 0.22 eV. Its differences between related molecules are 17% off, and 5 of the 5 that are clearly not zero have the right sign. The other methods' mean errors are PBE0-D3(BJ) 11.1% on 14, r²SCAN-D4 15.0% on 14, B2GP-PLYP-D3(BJ) 5.4% on 14, CCSD(T) 1.2% on 14.", "On 16 measured thresholds of dissociative ionisation (of halomethanes, three hydrides and three carbonyls), ωB97M-V is off by a mean of 0.25 eV (2.1%), which passes the limit of 3% that was set beforehand, as do its trends. It had no case like this one, so this counts as unchecked.", "Vertical affinities and the other thresholds have no check of their own."], "check_of_the_search": "120 of these molecules, of up to 25 atoms, were drawn at random and calculated again from other starts, with twice the search. Of 63 main-group ones, 59 kept their ionisation energies and adiabatic affinity within 0.05 eV (about 0.5% of an ionisation energy), and in 1 a value changed by over 0.2 eV or only one search found the ion. Of 57 with a transition metal, 54 kept their ionisation energies and adiabatic affinity within 0.05 eV (about 0.5% of an ionisation energy), and in none a value changed by over 0.2 eV or only one search found the ion.", "check_in_a_second_code": "Psi4 1.11 repeated ωB97M-V's single points for 56 small molecules drawn at random, from its own first guess and with no search for the electronic state. Of 99 adiabatic ionisation energies and affinities, 88 agree within 0.02 eV (about 0.2% of an ionisation energy, or 1% of an affinity), and 9 differ by over 0.1 eV. In 8 of those Psi4's total energies are the higher, as they would be if it stopped in a higher state. The median difference is 0.3 meV. ", "ionisation": {"vertical_ionisation_energy": {"eV": {"ωB97M-V": 8.6, "PBE0-D3(BJ)": 8.17, "r²SCAN-D4": 7.94, "B2GP-PLYP-D3(BJ)": 8.58}, "agreement": "They agree on its sign, and span 0.66 eV (8% of ωB97M-V's).", "of_which_eV": {"spin–orbit": -0.01}}, "adiabatic_ionisation_energy": {"eV": {"ωB97M-V": 7.92, "PBE0-D3(BJ)": 7.63, "r²SCAN-D4": 7.54, "B2GP-PLYP-D3(BJ)": 7.85}, "agreement": "They agree on its sign, and span 0.38 eV (5% of ωB97M-V's).", "of_which_eV": {"zero-point": 0.0, "spin–orbit": 0.01}}, "the_ion's_relaxation_from_the_neutral's_structure_in_ωB97M-V_eV": -0.7, "the_orbital_that_is_emptied_in_ωB97M-V": {"percent_on": {"N 2p": 67, "C 2p": 24, "Hf 5d": 7}, "rms_radius_Å": 2.2, "without_that_electron_it_is_a": "doublet"}}, "attachment": {"adiabatic_electron_affinity": {"eV": {"ωB97M-V": -0.84, "PBE0-D3(BJ)": -0.79, "r²SCAN-D4": -0.71, "B2GP-PLYP-D3(BJ)": -0.8}, "agreement": "They agree on its sign, and span 0.13 eV (15% of ωB97M-V's).", "of_which_eV": {"zero-point": 0.05, "spin–orbit": -0.03}}, "anion's_vertical_detachment_energy": {"eV": {"ωB97M-V": 0.31, "PBE0-D3(BJ)": 0.37, "r²SCAN-D4": 0.42, "B2GP-PLYP-D3(BJ)": 0.31}, "agreement": "They agree on its sign, and span 0.11 eV (35% of ωB97M-V's).", "of_which_eV": {"spin–orbit": 0.0}}, "the_extra_electron's_orbital_in_the_relaxed_anion_in_ωB97M-V": {"percent_on": {"Hf 5d": 52, "Hf 6s": 23, "N 2p": 8, "C 2p": 6, "beyond the free atoms' filled and partly filled shells": 10}, "rms_radius_Å": 2.3, "without_that_electron_it_is_a": "singlet"}, "notes": ["At the neutral's structure, HfCp(NH2)3⁻ isn't bound in these calculations, so no vertical affinity is given.", "In ωB97M-V the anion lies above the neutral and a free electron, so it's at best metastable."]}, "breaking": {"a_threshold_is": "The least energy that an electron has to bring, for two parts at rest in their lowest forms. An ion can appear later than that, since no barrier or rate of breaking is calculated, and attachment happens only at the molecule's resonances, which aren't calculated either. A negative threshold means that the step gives out energy. To break a bond into neutrals or an ion pair, an electron usually has to excite the molecule first, which can take several eV more than the energy given. Only the breaks that are listed were calculated, and another, such as one within a ligand or the loss of H2 or HX, may need less.", "breaks": [{"parts": [{"species": "Hf(NH2)3", "name": "triamidohafnium", "spins": {"Hf(NH2)3": "doublet", "Hf(NH2)3⁺": "singlet", "Hf(NH2)3⁻": "singlet"}, "in_ωB97M-V_eV": {"adiabatic ionisation energy": 5.76, "adiabatic electron affinity": 0.2}}, {"species": "Cp", "name": "cyclopentadienyl radical", "spins": {"Cp": "doublet", "Cp⁺": "triplet", "Cp⁻": "singlet"}, "in_ωB97M-V_eV": {"adiabatic ionisation energy": 8.32, "adiabatic electron affinity": 1.78}}], "thresholds": [{"bond dissociation energy at 0 K": "HfCp(NH2)3 → Hf(NH2)3 + Cp", "eV": {"ωB97M-V": 4.4, "PBE0-D3(BJ)": 4.2, "r²SCAN-D4": 4.11, "B2GP-PLYP-D3(BJ)": 4.5}, "agreement": "They agree on its sign, and span 0.39 eV (9% of ωB97M-V's).", "of_which_eV": {"zero-point": -0.23, "spin–orbit": 0.02}}, {"dissociative ionisation": "e⁻ + HfCp(NH2)3 → Hf(NH2)3⁺ + Cp + 2 e⁻", "eV": {"ωB97M-V": 10.17, "PBE0-D3(BJ)": 9.99, "r²SCAN-D4": 9.95, "B2GP-PLYP-D3(BJ)": 10.28}, "agreement": "They agree on its sign, and span 0.33 eV (3% of ωB97M-V's).", "of_which_eV": {"zero-point": -0.14, "spin–orbit": -0.01}, "dissociation_energy_of_HfCp(NH2)3⁺_into_these_in_ωB97M-V_eV": 2.25}, {"dissociative ionisation": "e⁻ + HfCp(NH2)3 → Hf(NH2)3 + Cp⁺ + 2 e⁻", "eV": {"ωB97M-V": 12.72, "PBE0-D3(BJ)": 12.44, "r²SCAN-D4": 12.31, "B2GP-PLYP-D3(BJ)": 12.68}, "agreement": "They agree on its sign, and span 0.41 eV (3% of ωB97M-V's).", "of_which_eV": {"zero-point": -0.15, "spin–orbit": 0.02}, "dissociation_energy_of_HfCp(NH2)3⁺_into_these_in_ωB97M-V_eV": 4.81}, {"dissociative attachment": "e⁻ + HfCp(NH2)3 → Hf(NH2)3⁻ + Cp", "eV": {"ωB97M-V": 4.2, "PBE0-D3(BJ)": 4.04, "r²SCAN-D4": 4.03, "B2GP-PLYP-D3(BJ)": 4.18}, "agreement": "They agree on its sign, and span 0.17 eV (4% of ωB97M-V's).", "of_which_eV": {"zero-point": -0.29, "spin–orbit": 0.02}, "dissociation_energy_of_HfCp(NH2)3⁻_into_these_in_ωB97M-V_eV": 3.37}, {"dissociative attachment": "e⁻ + HfCp(NH2)3 → Hf(NH2)3 + Cp⁻", "eV": {"ωB97M-V": 2.62, "PBE0-D3(BJ)": 2.47, "r²SCAN-D4": 2.42, "B2GP-PLYP-D3(BJ)": 2.66}, "agreement": "They agree on its sign, and span 0.24 eV (9% of ωB97M-V's).", "of_which_eV": {"zero-point": -0.23, "spin–orbit": 0.02}, "dissociation_energy_of_HfCp(NH2)3⁻_into_these_in_ωB97M-V_eV": 1.79}, {"ion pair": "e⁻ + HfCp(NH2)3 → Hf(NH2)3⁺ + Cp⁻ + e⁻", "eV": {"ωB97M-V": 8.38, "PBE0-D3(BJ)": 8.26, "r²SCAN-D4": 8.26, "B2GP-PLYP-D3(BJ)": 8.44}, "agreement": "They agree on its sign, and span 0.18 eV (2% of ωB97M-V's).", "of_which_eV": {"zero-point": -0.14, "spin–orbit": -0.01}}]}, {"parts": [{"species": "HfCp(NH2)2", "name": "diamido(cyclopentadienyl)hafnium", "spins": {"HfCp(NH2)2": "doublet", "HfCp(NH2)2⁺": "singlet"}, "in_ωB97M-V_eV": {"adiabatic ionisation energy": 5.47}, "notes": ["The lowest form found of HfCp(NH2)2⁻ doesn't hold its electron in ωB97M-V."]}, {"species": "NH2", "name": "amino radical", "spins": {"NH2": "doublet", "NH2⁺": "triplet", "NH2⁻": "singlet"}, "in_ωB97M-V_eV": {"adiabatic ionisation energy": 11.11, "adiabatic electron affinity": 0.67}}], "thresholds": [{"bond dissociation energy at 0 K": "HfCp(NH2)3 → HfCp(NH2)2 + NH2", "eV": {"ωB97M-V": 4.42, "PBE0-D3(BJ)": 4.23, "r²SCAN-D4": 4.18, "B2GP-PLYP-D3(BJ)": 4.39}, "agreement": "They agree on its sign, and span 0.24 eV (5% of ωB97M-V's).", "of_which_eV": {"zero-point": -0.19, "spin–orbit": 0.02}}, {"dissociative ionisation": "e⁻ + HfCp(NH2)3 → HfCp(NH2)2⁺ + NH2 + 2 e⁻", "eV": {"ωB97M-V": 9.89, "PBE0-D3(BJ)": 9.74, "r²SCAN-D4": 9.78, "B2GP-PLYP-D3(BJ)": 9.89}, "agreement": "They agree on its sign, and span 0.15 eV (2% of ωB97M-V's).", "of_which_eV": {"zero-point": -0.14, "spin–orbit": 0.01}, "dissociation_energy_of_HfCp(NH2)3⁺_into_these_in_ωB97M-V_eV": 1.98}, {"dissociative ionisation": "e⁻ + HfCp(NH2)3 → HfCp(NH2)2 + NH2⁺ + 2 e⁻", "eV": {"ωB97M-V": 15.53, "PBE0-D3(BJ)": 15.32, "r²SCAN-D4": 15.27, "B2GP-PLYP-D3(BJ)": 15.47}, "agreement": "They agree on its sign, and span 0.26 eV (2% of ωB97M-V's).", "of_which_eV": {"zero-point": -0.26, "spin–orbit": 0.02}, "dissociation_energy_of_HfCp(NH2)3⁺_into_these_in_ωB97M-V_eV": 7.61}, {"dissociative attachment": "e⁻ + HfCp(NH2)3 → HfCp(NH2)2 + NH2⁻", "eV": {"ωB97M-V": 3.75, "PBE0-D3(BJ)": 3.69, "r²SCAN-D4": 3.65, "B2GP-PLYP-D3(BJ)": 3.75}, "agreement": "They agree on its sign, and span 0.10 eV (3% of ωB97M-V's).", "of_which_eV": {"zero-point": -0.21, "spin–orbit": 0.02}, "dissociation_energy_of_HfCp(NH2)3⁻_into_these_in_ωB97M-V_eV": 2.92}, {"ion pair": "e⁻ + HfCp(NH2)3 → HfCp(NH2)2⁺ + NH2⁻ + e⁻", "eV": {"ωB97M-V": 9.22, "PBE0-D3(BJ)": 9.2, "r²SCAN-D4": 9.25, "B2GP-PLYP-D3(BJ)": 9.25}, "agreement": "They agree on its sign, and span 0.05 eV (1% of ωB97M-V's).", "of_which_eV": {"zero-point": -0.15, "spin–orbit": 0.01}}]}], "notes": ["In ωB97M-V the lowest dissociative ionisation here is e⁻ + HfCp(NH2)3 → HfCp(NH2)2⁺ + NH2 + 2 e⁻, at 9.89 eV. It's the lowest in the other methods too.", "In ωB97M-V the lowest dissociative attachment here is e⁻ + HfCp(NH2)3 → Hf(NH2)3 + Cp⁻, at 2.62 eV. It's the lowest in the other methods too."]}, "structures": [{"species": "HfCp(NH2)3", "spin": "singlet", "in_ωB97X-D3(BJ)": {"parts": [{"part": "Hf", "count": 1, "Hirshfeld_charge_e": 0.65}, {"part": "Cp", "count": 1, "distances_Å": {"Hf–C": [2.492, 2.513, 2.514, 2.56, 2.56]}, "Hirshfeld_charge_e": -0.03}, {"part": "NH2", "count": 3, "distances_Å": {"Hf–N": 2.055}, "Hirshfeld_charge_e": -0.2}], "angles_degrees": {"Cp–Hf–N": [110, 126], "N–Hf–N": [99, 113]}, "zero_point_energy_eV": 4.33, "atoms_Å": "Hf 0.000 0.000 0.000; C -0.959 -2.303 -0.301; C -1.340 -1.853 0.991; C -2.245 -0.773 0.825; C -2.432 -0.565 -0.566; C -1.640 -1.509 -1.260; H -0.259 -3.110 -0.518; H -0.985 -2.254 1.940; H -2.708 -0.197 1.627; H -3.059 0.201 -1.021; H -1.551 -1.596 -2.343; N 1.425 0.081 1.478; H 1.348 0.605 2.340; H 2.261 -0.487 1.518; N -0.685 1.937 0.097; H -1.625 2.296 0.020; H -0.044 2.721 0.115; N 1.222 -0.330 -1.621; H 1.091 -0.930 -2.422; H 2.054 0.228 -1.772"}}, {"species": "HfCp(NH2)3⁺", "spin": "doublet", "⟨S²⟩_in_ωB97M-V": 0.77, "starts_relaxed": {"by the learned potential": 36, "by DFT": 3}, "in_ωB97X-D3(BJ)": {"parts": [{"part": "Hf", "count": 1, "Hirshfeld_charge_e": 0.75, "Hirshfeld_spin": -0.04}, {"part": "Cp", "count": 1, "distances_Å": {"Hf–C": [2.474, 2.474, 2.479, 2.48, 2.484]}, "Hirshfeld_charge_e": 0.17, "Hirshfeld_spin": 0.01}, {"part": "NH2", "count": 2, "distances_Å": {"Hf–N": 2.118}, "Hirshfeld_charge_e": 0.09, "Hirshfeld_spin": 0.51}, {"part": "NH2", "count": 1, "distances_Å": {"Hf–N": 2.012}, "Hirshfeld_charge_e": -0.1, "Hirshfeld_spin": 0.01}], "angles_degrees": {"Cp–Hf–N": [118], "N–Hf–N": [77, 110]}, "zero_point_energy_eV": 4.331, "atoms_Å": "Hf 0.000 0.000 0.000; C -0.997 -2.258 -0.225; C -1.198 -1.850 1.124; C -2.089 -0.745 1.119; C -2.421 -0.454 -0.230; C -1.752 -1.397 -1.060; H -0.374 -3.091 -0.555; H -0.766 -2.326 2.006; H -2.457 -0.214 1.999; H -3.096 0.332 -0.572; H -1.814 -1.448 -2.148; N 1.046 0.471 1.781; H 0.646 0.533 2.714; H 1.993 0.843 1.822; N -0.360 2.077 0.215; H -1.082 2.505 0.789; H 0.269 2.814 -0.097; N 1.312 -0.315 -1.493; H 1.314 -1.024 -2.215; H 2.133 0.266 -1.639"}}, {"species": "HfCp(NH2)3⁻", "spin": "doublet", "⟨S²⟩_in_ωB97M-V": 0.75, "starts_relaxed": {"by the learned potential": 36, "by DFT": 3}, "in_ωB97X-D3(BJ)": {"parts": [{"part": "Hf", "count": 1, "Hirshfeld_charge_e": 0.38, "Hirshfeld_spin": 0.7}, {"part": "Cp", "count": 1, "distances_Å": {"Hf–C": [2.526, 2.564, 2.564, 2.618, 2.618]}, "Hirshfeld_charge_e": -0.42, "Hirshfeld_spin": 0.18}, {"part": "NH2", "count": 2, "distances_Å": {"Hf–N": 2.139}, "Hirshfeld_charge_e": -0.31, "Hirshfeld_spin": 0.03}, {"part": "NH2", "count": 1, "distances_Å": {"Hf–N": 2.132}, "Hirshfeld_charge_e": -0.34, "Hirshfeld_spin": 0.05}], "angles_degrees": {"Cp–Hf–N": [102, 169], "N–Hf–N": [81, 140]}, "zero_point_energy_eV": 4.284, "atoms_Å": "Hf 0.000 0.000 0.000; C 0.260 -2.559 -0.484; C 0.054 -2.454 0.910; C -1.249 -1.937 1.124; C -1.854 -1.709 -0.144; C -0.915 -2.108 -1.137; H 1.179 -2.885 -0.971; H 0.787 -2.686 1.683; H -1.690 -1.694 2.091; H -2.870 -1.357 -0.321; H -1.054 -2.017 -2.214; N 0.400 0.380 2.067; H 0.928 1.203 2.330; H 0.415 -0.270 2.840; N 0.302 2.108 -0.115; H 0.233 2.602 -0.996; H -0.015 2.725 0.621; N 0.992 0.079 -1.894; H 1.210 -0.678 -2.527; H 1.595 0.862 -2.112"}}], "run_times": ["ωB97X-D3(BJ) relaxations of a neutral species, with its vibrations, and its single points in four functionals and with spin–orbit coupling, and its ions at that structure, its Hartree–Fock orbitals and its dipole in small fields, in PySCF (20 atoms): 1,122 s on 16 vCPUs (AMD EPYC).", "search over the ions' shapes, conformers and spins, with the learned potential OrbMol-v2, 5 runs (3 to 20 atoms): 16 to 197 s each on 4 vCPUs (AMD EPYC, Intel Xeon).", "ωB97X-D3(BJ) relaxations of a cation, with its vibrations, and its single points in four functionals and with spin–orbit coupling, in PySCF (20 atoms): 1,276 s on 16 vCPUs (AMD EPYC).", "ωB97X-D3(BJ) relaxations of an anion, with its vibrations, and its single points in four functionals and with spin–orbit coupling, in PySCF (20 atoms): 1,725 s on 16 vCPUs (AMD EPYC).", "ωB97X-D3(BJ) relaxations of a neutral species, with its vibrations, and its single points in four functionals and with spin–orbit coupling, and its ions at that structure, its Hartree–Fock orbitals and its dipole in small fields, in PySCF, 3 runs (3 to 10 atoms): 36 to 1,112 s each on 4 vCPUs (AMD EPYC, Intel Xeon).", "ωB97X-D3(BJ) relaxations of a cation, with its vibrations, and its single points in four functionals and with spin–orbit coupling, in PySCF, 3 runs (3 to 10 atoms): 22 to 587 s each on 4 vCPUs (AMD EPYC).", "ωB97X-D3(BJ) relaxations of an anion, with its vibrations, and its single points in four functionals and with spin–orbit coupling, in PySCF, 3 runs (3 to 10 atoms): 26 to 929 s each on 4 vCPUs (AMD EPYC).", "ωB97X-D3(BJ) relaxations of a neutral species, with its vibrations, and its single points in four functionals and with spin–orbit coupling, and its ions at that structure, its Hartree–Fock orbitals and its dipole in small fields, in PySCF (17 atoms): 1,718 s on 8 vCPUs (AMD EPYC).", "ωB97X-D3(BJ) relaxations of a cation, with its vibrations, and its single points in four functionals and with spin–orbit coupling, in PySCF (17 atoms): 1,290 s on 8 vCPUs (AMD EPYC).", "ωB97X-D3(BJ) relaxations of an anion, in PySCF (17 atoms): 2,155 s on 8 vCPUs (AMD EPYC)."]}